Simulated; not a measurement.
{"formula": "FeCo7", "space_group": "Cmmm", "property": "electric field gradients and quadrupole couplings", "method": {"name": "r²SCAN", "program": "dft", "known_error": "In our tests on 74 crystals, none a known magnet or with a U, 83 quadrupole couplings lay typically 10% from the measured ones, but small ones can be far off, and in four salts with nearly degenerate d orbitals Fe's Mössbauer splittings were mostly 1.6 to 3 times too large."}, "notes": ["The gradients are for atoms at rest. Vzz is the tensor's principal value of largest size. A coupling is the size of eQVzz/h, for the isotope's tabulated quadrupole moment Q (Stone, IAEA, INDC(NDS)-0833, 2021). A site's number counts its element's sites in the structure's order.", "The gradients are those of the magnetic state, whose order, uneven filling of the orbitals or slight distortion can give a site a gradient or an asymmetry that the structure's symmetry forbids. Where it makes a site's atoms differ, the largest is given. An NQR line leaves out the hyperfine field of that order, which would split it.", "The remaining notes are on the crystal's structure and ground state.", "r²SCAN puts the magnetic metals Cr, Fe and Co too low in energy beside many of their compounds, so one that has been made can seem unstable, most of all where that element is among its competing phases.", "r²SCAN can give a metal moments that are too large, or that the real one lacks, and can choose the wrong order."], "caution": "Some of these results are doubtful; see the notes after them.", "structure": {"cell": {"a": 4.971, "b": 9.956, "c": 3.539}, "sites": [["Fe", "2a", 0, 0, 0], ["Co", "2b", 0.5, 0, 0], ["Co", "4i", 0, 0.253, 0], ["Co", "8q", 0.2473, 0.3735, 0.5]], "relaxed_in": "r²SCAN", "starting_structure": "a calculated one from the Alexandria database"}, "values": {"sites": {"Fe": {"Vzz_1e21_V_per_m2": 0.26, "asymmetry": 0.22}, "Co1": {"Vzz_1e21_V_per_m2": -2.36, "asymmetry": 0.36, "Vzz_axis": "along a (towards a neighbouring Fe)", "isotope": "59Co", "quadrupole_coupling_size_MHz": 23.9, "highest_NQR_line_MHz": 5.06}, "Co2": {"Vzz_1e21_V_per_m2": -1.28, "asymmetry": 0.58, "Vzz_axis": "along b (along its bonds to Co and Fe)", "isotope": "59Co", "quadrupole_coupling_size_MHz": 13.0, "highest_NQR_line_MHz": 2.68}, "Co3": {"Vzz_1e21_V_per_m2": 0.91, "asymmetry": 0.77, "Vzz_axis": "at 40° to its shortest bond (to Co)", "isotope": "59Co", "quadrupole_coupling_size_MHz": 9.28, "highest_NQR_line_MHz": 1.86}}}, "ground_state": {"method": "r²SCAN", "program": "dft", "energy_above_hull_meV_per_atom": 44, "magnetic_order": "ferromagnetic"}, "notes_on_the_results": {"notes": ["By Löwdin's projections, Co1's d orbitals hold 7.77 electrons, and dxy + dx²−y² − (dxz + dyz)/2 − dz² is −0.10, with z along the axis of Vzz; Co2's d orbitals hold 7.76 electrons, and dxy + dx²−y² − (dxz + dyz)/2 − dz² is −0.05, with z along the axis of Vzz; Co3's d orbitals hold 7.77 electrons, and dxy + dx²−y² − (dxz + dyz)/2 − dz² is +0.03, with z along the axis of Vzz. These counts move charge from anions to cations, so they compare only between sites with like neighbours, and to about 0.03 electron. A positive imbalance makes Vzz more positive, but uneven p orbitals, which aren't counted, often outweigh it.", "At Fe, a coarser mesh of k-points may change the gradient by up to a quarter, or by 0.04 × 10²¹ V/m² where it is small."]}, "run_times": {"this_property": ["r²SCAN single point with electric field gradients, 2 runs (8 atoms, spin-polarised): 75 s (2,200 k-points) and 2.2 min (4,608 k-points) on 16 vCPUs (AMD EPYC).", "r²SCAN single point (8 atoms, 960 k-points, spin-polarised): 36 s on 16 vCPUs (AMD EPYC).", "Together these used 65 vCPU-minutes."]}}